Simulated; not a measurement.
{"formula": "MnGa2Cl8", "space_group": "Pc", "property": "relaxed structure and formation energy", "method": {"name": "r²SCAN+U+rVV10 (U = 1.7 eV on Mn)", "program": "dft", "known_error": "On oxides and halides with a U in our tests, it missed measured formation enthalpies by 0.03 eV per atom and volumes by 2% on average. Its competing phases and elements may have used one too. Put on one zero, their energies agreed within 0.13 meV per atom in nine of ten, but about one magnetic run in fifty ended in another state."}, "notes": ["The hull is built from a list of measured and predicted phases of these elements, in the same method. Most of those were relaxed by a learned potential and then loosely by DFT, which in a few left the potential's cell as it was.", "The energies of the metals with a U, and of O₂, F₂ and Cl₂, each have a shift that is fitted to measured formation enthalpies.", "A label such as Ga1 counts that element's sites, in the structure's order.", "The formation energy is relative to Mn's fitted energy, α-Ga and Cl₂'s fitted energy.", "In our tests on five chlorides and bromides, the gap in r²SCAN with a U was up to 1.5 eV too narrow.", "r²SCAN+U+rVV10 can choose the wrong magnetic order, or give one to a crystal that really has none."], "caution": "Some of these results are doubtful; see the notes after them.", "structure": {"cell": {"a": 6.975, "b": 6.385, "c": 12.627, "beta": 92.87}, "sites": [["Mn", "2a", 0, 0.2492, 0], ["Ga", "2a", 0.1618, 0.0712, 0.2382], ["Ga", "2a", 0.5633, 0.4327, 0.0415], ["Cl", "2a", 0.0539, 0.3871, 0.1921], ["Cl", "2a", 0.1664, 0.0707, 0.577], ["Cl", "2a", 0.2967, 0.4327, 0.9383], ["Cl", "2a", 0.4299, 0.0724, 0.3241], ["Cl", "2a", 0.5391, 0.4073, 0.6871], ["Cl", "2a", 0.6729, 0.1084, 0.0588], ["Cl", "2a", 0.7957, 0.4332, 0.4475], ["Cl", "2a", 0.9282, 0.0874, 0.8188]], "relaxed_in": "r²SCAN+U+rVV10 (U = 1.7 eV on Mn)", "before_relaxation": {"source": "a calculated one from the Materials Cloud three-dimensional crystals database, as copied in the data set Massive Atomic Diversity", "space_group": "Pc", "cell": {"a": 6.946, "b": 6.795, "c": 12.695, "beta": 92.7}, "sites": [["Mn", "2a", 0, 0.2332, 0], ["Ga", "2a", 0.1577, 0.0745, 0.2377], ["Ga", "2a", 0.5623, 0.4108, 0.036], ["Cl", "2a", 0.0507, 0.3689, 0.1858], ["Cl", "2a", 0.1594, 0.0638, 0.5782], ["Cl", "2a", 0.2927, 0.4024, 0.9345], ["Cl", "2a", 0.4277, 0.0821, 0.3225], ["Cl", "2a", 0.5345, 0.4216, 0.6755], ["Cl", "2a", 0.6734, 0.107, 0.0574], ["Cl", "2a", 0.8014, 0.4748, 0.4417], ["Cl", "2a", 0.9283, 0.0727, 0.824]]}}, "values": {"formation_energy_eV_per_atom": -1.4, "energy_above_hull_meV_per_atom": 0, "band_gap_eV": 4.29, "gap_is_direct": true, "least_direct_gap_eV": 4.29, "density_g_per_cm3": 2.83, "volume_Å3_per_atom": 25.53, "magnetic_order": "ferromagnetic", "kind_of_order_is_decided_in_this_method": false, "net_moment_μB_per_formula_unit": 5.0, "dimensions_of_bonding": 2, "is_polar": true, "nearest_neighbours_Å": {"Ga–Cl": 2.11, "Mn–Cl": 2.52}, "neighbours": {"Mn": "6 Cl at 2.52 to 2.60 Å [MnCl₆ octahedron, angles 82 to 97°]", "Ga1 and Ga2": "4 Cl at 2.11 to 2.23 Å [GaCl₄ tetrahedron, angles 99 to 115°]", "Cl1, Cl2, Cl3, Cl6, Cl7 and Cl8": "1 Ga at 2.21 to 2.23 Å and 1 Mn at 2.52 to 2.60 Å (Ga–Cl–Mn 87 to 120°)", "Cl4 and Cl5": "1 Ga at 2.11 to 2.12 Å"}, "shortest_distances_of_other_pairs_Å": {"Mn–Ga": 3.33}, "lowest_mixture_of_other_formulas": [{"formula": "GaCl3", "space_group": "P2_1/c", "share_of_atoms": 0.727, "formation_energy_eV_per_atom": -1.282, "structure_is_by_analogy": true}, {"formula": "MnCl2", "space_group": "R-3m", "share_of_atoms": 0.273, "formation_energy_eV_per_atom": -1.635, "structure_is_from": "the Materials Project"}], "energy_above_that_mixture_meV_per_atom": -22}, "notes_on_the_results": {"notes": ["DFT reaches this structure both by itself and after a learned potential has taken the relaxation's first steps. No distortion of lower symmetry was looked for, except any that an order of spins or orbitals brings, so the crystal may be unstable against one.", "Another state ties with parallel spins, which are shown by convention.", "The lowest orders that were compared lie within 1 meV per magnetic atom of each other, so in this method the crystal would order only below about 10 K, if at all, unless other pairs of spins couple more strongly.", "Through its 6 Cl, Mn shares edges with 2 Ga, and corners with 2 Ga. Through its 4 Cl, each Ga shares an edge with 1 Mn, and a corner with 1 Mn.", "The strongest bonds, judged by their lengths, form layers, and the shortest contact between those is Cl–Cl at 3.60 Å.", "The GaCl₃ in the mixture lies 5 meV per atom below a measured form, which is in space group C2/m (COD 8103997).", "Another structure of this formula, one from Alexandria in space group C2/c, lies 1 meV per atom above the crystal, which counts as a tie, and has nearly the same volume.", "The magnetic order is undecided, since the lowest states are too close to rank with confidence.", "Occupations of the d shells' natural orbitals, out of 1 for each spin, with U = 1.7 eV on Mn: Mn, majority 1.00 × 4, 0.99 and minority 0.10, 0.09, 0.02 × 3.", "The band gap is direct, at Γ. Both edges of the gap belong to the majority spin."]}, "run_times": {"relaxation_and_ground_state": ["The learned potential PET-OMat, first guess at the structure, which DFT may not use (22 atoms): 14 s on 4 vCPUs (AMD EPYC).", "r²SCAN+U+rVV10 single point, 17 runs (spin-polarised): from 13 s (22 atoms, 18 k-points, light settings) to 24 s (44 atoms, 12 k-points, light settings) on 16 vCPUs (AMD EPYC), summing to 4.8 min.", "r²SCAN+U+rVV10 relaxation, 8 runs (spin-polarised): from 14 s (22 atoms, 12 k-points, 2 steps) to 91 s (44 atoms, 48 k-points, 2 steps) on 16 vCPUs (AMD EPYC), summing to 6.0 min.", "r²SCAN+U+rVV10 single point with band energies, 2 runs (22 atoms, 96 k-points, spin-polarised): 46 s (bands at 5 k-points) and 73 s (bands at 57 k-points) on 16 vCPUs (AMD EPYC).", "Together these used 3.4 vCPU-hours."]}}